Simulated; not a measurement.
{"material": "amorphous Mg₀.₆Hf₀.₄O₁.₄ on monolayer WS₂", "family": "amorphous insulators on monolayer channels", "design": {"channel": "WS2", "host": "Mg", "guest": "Hf", "share": 0.4, "nitrogen": 0}, "what": "one periodic stack of amorphous Mg₀.₆Hf₀.₄O₁.₄ and monolayer WS₂, with two interfaces", "formula": "Hf21Mg31W12H8O77S24", "method": "A stack is periodic, with one perfect trigonal prismatic sheet of 12 formula units between the two faces of a film of the insulator. The film was melted and quenched alone by the learned potential PET-MAD, with every mass set to 25 u, and four hydrogens on each face, which extra anions balance (two H₂O in an oxide). Restraints kept it within 21 Å, the anions apart, and each hydrogen on an anion near its face. That potential, with D3's dispersion, laid the sheet on the film and set the stack's height. Then r²SCAN+rVV10 relaxed its atoms for up to about eight steps at Γ, and r²SCAN at one other k-point lined up the sheet and the film's middle by the potentials at their atoms. The insulator's edges are medians over 6 cells of the glass alone, which PET-MAD quenched and r²SCAN relaxed. They are from PBE0 with 1/ε∞ of exact exchange, in one snapshot of PET-MAD's zero-point and 300 K vibrations. The sheet is cut from the 2H crystal, as r²SCAN+rVV10 relaxes that. Its edges are the free sheet's in HSE06, each moved as spin–orbit coupling moves r²SCAN's. The code is our DFT code, but for the crystal, the spin–orbit shifts and the glass's ε∞, which are VASP's.", "check_against_measurements": {"summary": "This method failed its check, against 20 barriers for holes by photoemission on MoS₂ and WS₂ of one or more layers. A change of insulator was 1.31 eV off (root mean square), where 0.5 was allowed and predicting no change gives 1.28. The values were 1.0 eV off, and the worst, one each of TiO₂ and ZnO, 2.5 eV. Three changes of channel on silica were 0.95 eV off, against 0.57. Six conduction edges by internal photoemission were from 0.4 eV too low to 1.4 eV too high. These figures are from before hydrogen was tethered to the anions in the melt. The channel's gap, which the barrier for electrons subtracts, is unchecked, as are the density, the permittivity and the bonds.", "properties": {}}, "caveats": ["The barriers rest on the dipoles of the film's faces, which the potential and the assumed amount of hydrogen set, and the standard errors leave that out. The potential feels no long-range field, and nothing keeps a film unpolarised. So a stack's barriers are for the film's middle, between faces whose own can differ by 2 eV. An insulator that is grown on a sheet may meet it quite differently, and its screening of the sheet's gap isn't included.", "A stack has a gap if r²SCAN gives it over 0.3 eV at its one k-point. The others are averaged in, and the mean is unsound if they are the majority.", "By our own rule, a cell is partly crystallised if its cations' strongest Bragg peak is over half a perfect crystal's. Glassy ones have 0.15 to 0.4 of it, and some lie between.", "The hybrid's gaps of these glasses can miss those of real films by about 2 eV either way. Silica's is 9.9 eV against a measured 8.9 (Afanas'ev and Stesmans, 2000).", "The quick quench leaves defects in some films, such as molecules of water, or silicon with under four anions."], "this_stack": {"electron_barrier_ev": 2.544, "hole_barrier_ev": 1.577, "r2scan_gap_at_one_k_point_ev": 2.368}, "mean_of_all_stacks": {"electron_barrier_ev": 2.635, "hole_barrier_ev": 1.485, "percent_with_a_gap": 100.0}, "partly_crystallised": false, "strongest_bragg_peak_of_the_cations": 0.318, "closest_pair_across_without_hydrogen": {"atoms": "S–O", "angstrom": 2.86}, "hydrogens_on_no_anion": 0, "oxygens_with_two_or_more_hydrogens": 0, "quench_ps": 14.7, "structure_from_learned_potential": {"lattice_angstrom": [[10.97, 0.0, 0.0], [-5.485, 9.5, 0.0], [0.0, 0.0, 25.515]], "sites_fractional": [["W", 0.1661, 0.6661, 0.0583], ["S", 0.8332, 0.3325, 0.9972], ["S", 0.8326, 0.3333, 0.1197], ["W", 0.3332, 0.0002, 0.0583], ["S", 0.9999, 0.6664, 0.9971], ["S", 0.9994, 0.666, 0.1194], ["W", 0.166, 0.1656, 0.0588], ["S", 0.8327, 0.8327, 0.9973], ["S", 0.8327, 0.8324, 0.1199], ["W", 0.333, 0.4993, 0.0588], ["S", 0.9997, 0.166, 0.9976], ["S", 0.9996, 0.1662, 0.12], ["W", 0.5003, 0.8329, 0.0584], ["S", 0.1663, 0.4991, 0.9976], ["S", 0.1661, 0.5003, 0.1197], ["W", 0.4984, 0.331, 0.0584], ["S", 0.1661, 0.9996, 0.9972], ["S", 0.1664, 0.9991, 0.1198], ["W", 0.6661, 0.6672, 0.0585], ["S", 0.3324, 0.3327, 0.9974], ["S", 0.3333, 0.3326, 0.1199], ["W", 0.8329, 0.9993, 0.0587], ["S", 0.4991, 0.6654, 0.9973], ["S", 0.4996, 0.6662, 0.1198], ["W", 0.6663, 0.1659, 0.0585], ["S", 0.333, 0.8325, 0.9972], ["S", 0.3333, 0.8335, 0.1188], ["W", 0.8338, 0.499, 0.0581], ["S", 0.5, 0.166, 0.997], ["S", 0.4998, 0.166, 0.1197], ["W", 0.9994, 0.8329, 0.0584], ["S", 0.6648, 0.4994, 0.998], ["S", 0.667, 0.4994, 0.1179], ["W", 0.9992, 0.3323, 0.0588], ["S", 0.6668, 0.9994, 0.9972], ["S", 0.6661, 0.9995, 0.1198], ["O", 0.7578, 0.3071, 0.5949], ["Mg", 0.2484, 0.6218, 0.3695], ["Mg", 0.4983, 0.6586, 0.6913], ["O", 0.6059, 0.7587, 0.6172], ["O", 0.2787, 0.5243, 0.5167], ["O", 0.3335, 0.9551, 0.7454], ["O", 0.4096, 0.4787, 0.8378], ["Mg", 0.0844, 0.7036, 0.4466], ["Hf", 0.9377, 0.4872, 0.3531], ["Hf", 0.6264, 0.9546, 0.6362], ["O", 0.4584, 0.8272, 0.6847], ["Hf", 0.6482, 0.4931, 0.7158], ["Hf", 0.9812, 0.1126, 0.6926], ["O", 0.5832, 0.8434, 0.3992], ["O", 0.1808, 0.4353, 0.7852], ["Mg", 0.3095, 0.9781, 0.406], ["O", 0.4949, 0.4518, 0.3413], ["O", 0.5631, 0.0934, 0.3529], ["O", 0.618, 0.1171, 0.681], ["Mg", 0.3635, 0.6191, 0.8149], ["Mg", 0.2295, 0.1273, 0.3121], ["O", 0.0612, 0.5604, 0.6194], ["O", 0.1836, 0.8376, 0.6438], ["O", 0.5168, 0.7176, 0.766], ["Mg", 0.482, 0.8891, 0.3419], ["Mg", 0.7638, 0.5789, 0.2849], ["Mg", 0.1542, 0.7746, 0.3001], ["Mg", 0.9902, 0.8932, 0.7956], ["O", 0.1774, 0.9146, 0.5328], ["Mg", 0.4735, 0.892, 0.7613], ["O", 0.339, 0.1644, 0.6464], ["O", 0.9962, 0.9793, 0.6397], ["Mg", 0.4452, 0.6385, 0.5688], ["O", 0.5676, 0.7415, 0.5065], ["O", 0.8501, 0.5271, 0.718], ["O", 0.6988, 0.6904, 0.7048], ["O", 0.2592, 0.7728, 0.24], ["Hf", 0.5231, 0.2644, 0.4874], ["O", 0.4376, 0.7031, 0.3105], ["Hf", 0.5654, 0.67, 0.3576], ["O", 0.7501, 0.0529, 0.4749], ["Mg", 0.2466, 0.0723, 0.5796], ["Mg", 0.9786, 0.7787, 0.551], ["O", 0.3687, 0.5539, 0.4023], ["O", 0.299, 0.4578, 0.2332], ["Hf", 0.2906, 0.3342, 0.7782], ["Mg", 0.9519, 0.332, 0.6181], ["Hf", 0.9163, 0.7943, 0.3732], ["O", 0.1016, 0.265, 0.6304], ["Hf", 0.677, 0.1459, 0.4242], ["O", 0.7659, 0.9506, 0.6909], ["O", 0.4219, 0.4418, 0.5828], ["O", 0.343, 0.1659, 0.3782], ["O", 0.4025, 0.3423, 0.4648], ["O", 0.602, 0.4003, 0.6463], ["Hf", 0.1501, 0.5952, 0.5399], ["Mg", 0.2262, 0.9995, 0.6944], ["O", 0.0826, 0.9313, 0.3074], ["O", 0.8956, 0.6094, 0.4065], ["Hf", 0.7379, 0.8641, 0.4655], ["O", 0.6215, 0.5298, 0.2338], ["O", 0.2584, 0.1845, 0.83], ["O", 0.4295, 0.4377, 0.7166], ["Mg", 0.2678, 0.3435, 0.5161], ["O", 0.9049, 0.9631, 0.4038], ["O", 0.0789, 0.5302, 0.4153], ["Mg", 0.7378, 0.1754, 0.7473], ["O", 0.1552, 0.1509, 0.5368], ["O", 0.8241, 0.347, 0.7934], ["O", 0.3333, 0.772, 0.8177], ["Mg", 0.798, 0.8141, 0.6429], ["O", 0.8528, 0.6787, 0.6134], ["O", 0.6693, 0.9958, 0.7826], ["Mg", 0.4348, 0.4107, 0.2604], ["O", 0.1358, 0.6402, 0.7199], ["O", 0.7143, 0.6934, 0.4202], ["Mg", 0.9824, 0.0765, 0.5746], ["O", 0.1596, 0.2445, 0.3389], ["O", 0.131, 0.2737, 0.4412], ["Mg", 0.7383, 0.1454, 0.5424], ["O", 0.7806, 0.51, 0.8937], ["O", 0.1853, 0.1989, 0.7194], ["O", 0.4649, 0.0593, 0.46], ["Mg", 0.6347, 0.5223, 0.5842], ["O", 0.9928, 0.3821, 0.5331], ["Hf", 0.187, 0.7962, 0.7865], ["O", 0.4459, 0.1781, 0.5554], ["O", 0.0462, 0.8316, 0.7302], ["O", 0.8966, 0.8929, 0.5175], ["Mg", 0.3673, 0.9203, 0.5263], ["O", 0.2682, 0.7467, 0.4792], ["Hf", 0.0093, 0.449, 0.7585], ["O", 0.7509, 0.735, 0.32], ["Mg", 0.0897, 0.9994, 0.4816], ["O", 0.1143, 0.5486, 0.3108], ["O", 0.1014, 0.8849, 0.4213], ["O", 0.9865, 0.6244, 0.5148], ["Hf", 0.9907, 0.6878, 0.671], ["O", 0.7438, 0.3991, 0.314], ["O", 0.7214, 0.2664, 0.4892], ["O", 0.823, 0.0917, 0.6], ["O", 0.8049, 0.7277, 0.8061], ["Hf", 0.5416, 0.2649, 0.3365], ["O", 0.2862, 0.8225, 0.3603], ["Mg", 0.9914, 0.1616, 0.3837], ["Hf", 0.808, 0.5339, 0.8193], ["O", 0.1376, 0.9046, 0.8395], ["Mg", 0.2762, 0.6094, 0.2597], ["O", 0.4086, 0.2245, 0.2758], ["O", 0.9373, 0.0173, 0.7655], ["O", 0.0169, 0.6033, 0.811], ["O", 0.6268, 0.3275, 0.4121], ["O", 0.3156, 0.5453, 0.6548], ["Mg", 0.0151, 0.3585, 0.4568], ["Hf", 0.7257, 0.852, 0.765], ["O", 0.8748, 0.2638, 0.3916], ["Hf", 0.2675, 0.7041, 0.6537], ["O", 0.5484, 0.0229, 0.5788], ["Mg", 0.8342, 0.4347, 0.5341], ["O", 0.6134, 0.4242, 0.7881], ["O", 0.6725, 0.4678, 0.516], ["Hf", 0.3071, 0.341, 0.3955], ["O", 0.9541, 0.6655, 0.3135], ["Hf", 0.3068, 0.3457, 0.6475], ["Hf", 0.5604, 0.2047, 0.6237], ["Mg", 0.7187, 0.5278, 0.4425], ["O", 0.9321, 0.2768, 0.707], ["Mg", 0.3988, 0.6746, 0.4646], ["O", 0.3307, 0.7421, 0.5789], ["H", 0.2388, 0.401, 0.2052], ["H", 0.2843, 0.8192, 0.2066], ["H", 0.6361, 0.5248, 0.1968], ["H", 0.022, 0.907, 0.2772], ["H", 0.2029, 0.0062, 0.8422], ["H", 0.8516, 0.549, 0.9204], ["H", 0.2992, 0.2234, 0.8637], ["H", 0.5052, 0.4973, 0.8397]]}, "structure_after_r2scan": {"lattice_angstrom": [[10.97, 0.0, 0.0], [-5.485, 9.5, 0.0], [0.0, 0.0, 25.515]], "sites_fractional": [["W", 0.1599, 0.6855, 0.0516], ["S", 0.8268, 0.3512, 0.9903], ["S", 0.8259, 0.3522, 0.1132], ["W", 0.3264, 0.0192, 0.0512], ["S", 0.9938, 0.6859, 0.9901], ["S", 0.9928, 0.6855, 0.113], ["W", 0.1595, 0.1853, 0.0515], ["S", 0.826, 0.8524, 0.9899], ["S", 0.8265, 0.8522, 0.1131], ["W", 0.3264, 0.5188, 0.0516], ["S", 0.9929, 0.1857, 0.9901], ["S", 0.9933, 0.1854, 0.1133], ["W", 0.4931, 0.8522, 0.0514], ["S", 0.1595, 0.5186, 0.9901], ["S", 0.1601, 0.5192, 0.1133], ["W", 0.4922, 0.3515, 0.0513], ["S", 0.1595, 0.019, 0.9897], ["S", 0.1596, 0.0186, 0.1129], ["W", 0.6592, 0.6862, 0.0516], ["S", 0.3259, 0.352, 0.9898], ["S", 0.3263, 0.3517, 0.1129], ["W", 0.8264, 0.019, 0.0516], ["S", 0.4926, 0.6854, 0.9899], ["S", 0.4926, 0.6856, 0.1133], ["W", 0.6595, 0.1854, 0.0515], ["S", 0.3263, 0.8521, 0.9898], ["S", 0.3267, 0.853, 0.1126], ["W", 0.8265, 0.5186, 0.0512], ["S", 0.4933, 0.1857, 0.9896], ["S", 0.4928, 0.1854, 0.113], ["W", 0.9928, 0.8522, 0.0514], ["S", 0.6583, 0.5193, 0.9905], ["S", 0.6597, 0.5187, 0.1119], ["W", 0.9931, 0.3521, 0.0519], ["S", 0.6598, 0.0188, 0.99], ["S", 0.6595, 0.0189, 0.113], ["O", 0.7579, 0.3024, 0.5965], ["Mg", 0.2479, 0.6169, 0.3726], ["Mg", 0.4997, 0.6545, 0.6933], ["O", 0.6075, 0.7549, 0.6194], ["O", 0.2812, 0.52, 0.5181], ["O", 0.3345, 0.948, 0.7475], ["O", 0.4154, 0.4761, 0.8403], ["Mg", 0.0836, 0.6982, 0.4489], ["Hf", 0.9373, 0.4808, 0.3554], ["Hf", 0.6288, 0.9516, 0.6383], ["O", 0.4602, 0.8227, 0.6866], ["Hf", 0.6502, 0.4902, 0.7174], ["Hf", 0.9829, 0.1085, 0.6954], ["O", 0.5814, 0.8362, 0.402], ["O", 0.1841, 0.4298, 0.7881], ["Mg", 0.3083, 0.9716, 0.4081], ["O", 0.4969, 0.4469, 0.3431], ["O", 0.5666, 0.0881, 0.3541], ["O", 0.6196, 0.1123, 0.6828], ["Mg", 0.3656, 0.6141, 0.8175], ["Mg", 0.2308, 0.1203, 0.3137], ["O", 0.062, 0.5555, 0.6219], ["O", 0.1843, 0.8329, 0.6457], ["O", 0.518, 0.7125, 0.768], ["Mg", 0.4837, 0.8836, 0.3445], ["Mg", 0.7648, 0.5732, 0.2857], ["Mg", 0.1538, 0.7661, 0.3014], ["Mg", 0.9896, 0.8834, 0.7973], ["O", 0.1805, 0.9121, 0.5338], ["Mg", 0.4755, 0.887, 0.7638], ["O", 0.3418, 0.1607, 0.649], ["O", 0.9988, 0.9762, 0.642], ["Mg", 0.4477, 0.6356, 0.5706], ["O", 0.571, 0.7375, 0.5083], ["O", 0.8518, 0.5242, 0.7217], ["O", 0.7014, 0.6873, 0.7065], ["O", 0.2514, 0.7588, 0.239], ["Hf", 0.525, 0.2586, 0.4895], ["O", 0.4424, 0.7004, 0.3114], ["Hf", 0.5671, 0.6642, 0.3596], ["O", 0.7533, 0.0501, 0.4764], ["Mg", 0.2486, 0.0672, 0.5819], ["Mg", 0.982, 0.7766, 0.5528], ["O", 0.3692, 0.5477, 0.4039], ["O", 0.2991, 0.451, 0.2342], ["Hf", 0.2974, 0.3317, 0.7802], ["Mg", 0.9522, 0.327, 0.6202], ["Hf", 0.9166, 0.789, 0.3747], ["O", 0.1023, 0.2606, 0.6326], ["Hf", 0.6786, 0.1411, 0.4258], ["O", 0.768, 0.9472, 0.6931], ["O", 0.4233, 0.4369, 0.585], ["O", 0.3433, 0.159, 0.3797], ["O", 0.404, 0.3359, 0.4662], ["O", 0.6054, 0.3968, 0.6482], ["Hf", 0.1514, 0.5897, 0.5415], ["Mg", 0.2278, 0.9938, 0.6969], ["O", 0.0826, 0.9249, 0.3091], ["O", 0.8954, 0.6031, 0.4081], ["Hf", 0.7405, 0.8612, 0.4671], ["O", 0.6206, 0.5212, 0.2344], ["O", 0.2743, 0.181, 0.8306], ["O", 0.4323, 0.435, 0.7182], ["Mg", 0.2766, 0.3422, 0.5196], ["O", 0.9024, 0.9577, 0.4036], ["O", 0.0781, 0.524, 0.4177], ["Mg", 0.7391, 0.1715, 0.7496], ["O", 0.1596, 0.1494, 0.5395], ["O", 0.8275, 0.3413, 0.7959], ["O", 0.3352, 0.7671, 0.8211], ["Mg", 0.8005, 0.8107, 0.6447], ["O", 0.8552, 0.6747, 0.6153], ["O", 0.6717, 0.9916, 0.7846], ["Mg", 0.4354, 0.4052, 0.2637], ["O", 0.1382, 0.6338, 0.7222], ["O", 0.7156, 0.689, 0.4217], ["Mg", 0.9871, 0.0768, 0.5775], ["O", 0.1635, 0.2413, 0.3387], ["O", 0.1303, 0.2639, 0.4415], ["Mg", 0.7402, 0.1414, 0.5443], ["O", 0.7796, 0.4964, 0.8946], ["O", 0.1873, 0.1972, 0.7221], ["O", 0.4671, 0.0542, 0.4612], ["Mg", 0.6374, 0.519, 0.586], ["O", 0.9939, 0.3768, 0.5349], ["Hf", 0.1891, 0.7905, 0.7891], ["O", 0.448, 0.1732, 0.5575], ["O", 0.0477, 0.8242, 0.7326], ["O", 0.8997, 0.8904, 0.5185], ["Mg", 0.3694, 0.9151, 0.5276], ["O", 0.2694, 0.7414, 0.4803], ["Hf", 0.0133, 0.4438, 0.7613], ["O", 0.7508, 0.7282, 0.321], ["Mg", 0.0931, 0.9995, 0.4833], ["O", 0.1159, 0.5442, 0.313], ["O", 0.1002, 0.8797, 0.4231], ["O", 0.9884, 0.6209, 0.5173], ["Hf", 0.9925, 0.6811, 0.6727], ["O", 0.7441, 0.3935, 0.3151], ["O", 0.7233, 0.2624, 0.4906], ["O", 0.8253, 0.089, 0.6022], ["O", 0.8043, 0.7185, 0.808], ["Hf", 0.5437, 0.2586, 0.3383], ["O", 0.287, 0.8178, 0.3613], ["Mg", 0.9925, 0.1565, 0.383], ["Hf", 0.8081, 0.5247, 0.8195], ["O", 0.1407, 0.9022, 0.8412], ["Mg", 0.2788, 0.6042, 0.2626], ["O", 0.4106, 0.2187, 0.2773], ["O", 0.9396, 0.0107, 0.768], ["O", 0.0186, 0.5975, 0.8134], ["O", 0.6276, 0.3219, 0.4135], ["O", 0.3165, 0.5403, 0.6568], ["Mg", 0.0168, 0.3509, 0.4585], ["Hf", 0.7275, 0.8479, 0.7667], ["O", 0.8755, 0.2596, 0.392], ["Hf", 0.27, 0.7002, 0.6558], ["O", 0.5493, 0.0169, 0.5806], ["Mg", 0.8357, 0.4304, 0.5358], ["O", 0.6131, 0.4155, 0.7889], ["O", 0.6734, 0.4625, 0.5178], ["Hf", 0.3077, 0.3347, 0.3971], ["O", 0.9544, 0.6595, 0.3153], ["Hf", 0.3072, 0.342, 0.6497], ["Hf", 0.5612, 0.2, 0.6259], ["Mg", 0.7178, 0.5218, 0.4439], ["O", 0.9339, 0.2717, 0.7099], ["Mg", 0.4026, 0.6711, 0.4662], ["O", 0.3314, 0.737, 0.5808], ["H", 0.2136, 0.3732, 0.221], ["H", 0.2907, 0.8203, 0.2095], ["H", 0.6329, 0.5265, 0.1971], ["H", 0.02, 0.8992, 0.2794], ["H", 0.2053, 0.005, 0.8422], ["H", 0.8606, 0.5335, 0.9171], ["H", 0.3308, 0.22, 0.8616], ["H", 0.5122, 0.4974, 0.8407]]}, "definitions": "The barrier for holes is the channel's valence edge less the insulator's, and that for electrons is the insulator's conduction edge less the channel's. By our own rule, the glass's valence edge passes over one filled level for every 20 anions, which in oxides usually puts it 0.2 to 0.7 eV under the highest, and with nitrogen can put it further. Its conduction edge passes over up to as many empty levels that are spread over fewer than ten atoms.", "run_times": ["r²SCAN and HSE06 on the channel in our DFT code, 2 runs (3 to 12 atoms): 22 to 28 s each on 16 vCPUs (AMD EPYC, Intel Xeon).", "melt, quench and vibrations of the glass with PET-MAD, 6 runs (113 atoms): 3,678 to 3,972 s each on 4 vCPUs (AMD EPYC).", "r²SCAN relaxation of the glass in our DFT code, 6 runs (113 atoms): 161 to 482 s each on 16 vCPUs (AMD EPYC, Intel Xeon).", "levels of the glass in our DFT code, once with HSE06 and twice with dielectric-dependent PBE0, 6 runs (113 atoms): 420 to 601 s each on 16 vCPUs (AMD EPYC).", "melt and quench of the film with PET-MAD, 16 runs (137 atoms): 1,039 to 3,076 s each on 4 vCPUs (AMD EPYC, Intel Xeon).", "relaxation of the sheet on the film with PET-MAD and D3, 16 runs (173 atoms): 368 to 714 s each on 4 vCPUs (AMD EPYC).", "r²SCAN+rVV10 relaxation of the stack in our DFT code, 16 runs (173 atoms): 63 to 278 s each on 16 vCPUs (AMD EPYC, Intel Xeon)."]}